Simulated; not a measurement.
{"material": "amorphous Hf₆₅Ba₃₅ oxide", "nominal_atomic_percent": {"Ba": 13.21, "Hf": 24.53, "O": 62.26}, "how_its_cells_were_made": "The learned potential PET-MAD-S 1.6 cooled 6 melts of about 98 atoms (starting temperature 4400 to 4500 K) at 97 to 99 K/ps, with its pressure corrected to DFT's, to 45% of their starting temperature, and then to 300 K in a few ps. VASP, in r²SCAN+rVV10 without spin, then relaxed each glass's atoms and volume at 0 K. Springs kept the hot anions from pairing. So fast a quench leaves more disorder than a real glass has, and the composition may really crystallise or unmix.", "cell": "Number 5 of 6. One cell's values scatter about the glass's.", "atoms_in_the_cell": {"Ba": 13, "Hf": 24, "O": 61}, "structure": {"method": "A learned potential's quench, last relaxed in r²SCAN+rVV10 by our DFT code.", "cubic_cell_side_angstrom": 11.403, "positions_angstrom": {"Ba": [[7.8, 9.81, 10.87], [4.55, 4.34, 2.19], [1.01, 7.92, 8.15], [8.43, 8.16, 7.45], [2.28, 4.9, 6.15], [1.39, 8.36, 3.74], [0.15, 3.32, 2.93], [4.8, 9.77, 2.13], [9.89, 0.27, 2.06], [10.66, 3.17, 7.25], [6.04, 1.55, 10.42], [7.25, 4.63, 7.85], [4.55, 9.82, 6.16]], "Hf": [[7.64, 6.64, 3.29], [3.47, 3.91, 9.68], [10.7, 11.11, 8.9], [5.06, 1.82, 5.68], [11.19, 11.14, 5.72], [7.82, 0.39, 6.87], [1.02, 10.35, 0.16], [10.22, 7.55, 1.35], [2.86, 1.56, 1.04], [3.52, 7.14, 11.19], [10.33, 5.99, 4.92], [4.83, 6.91, 4.87], [2.34, 0.62, 4.03], [3.6, 10.11, 9.85], [6.64, 1.35, 2.35], [0.95, 5.44, 0.06], [4.79, 6.82, 8.09], [11.37, 2.53, 10.78], [6.63, 6.36, 11.08], [9.68, 5.85, 10.18], [7.66, 3.67, 4.55], [8.47, 4.0, 1.36], [2.56, 1.36, 7.93], [8.18, 9.45, 4.15]], "O": [[2.32, 11.07, 2.29], [10.37, 1.65, 9.35], [6.73, 3.07, 1.17], [4.82, 5.44, 10.7], [6.41, 8.12, 3.85], [3.69, 8.08, 9.26], [8.89, 4.92, 3.27], [8.47, 11.07, 8.59], [0.64, 0.76, 7.45], [4.24, 2.37, 8.61], [3.51, 7.22, 6.56], [2.37, 6.32, 1.19], [5.86, 2.64, 3.98], [10.67, 9.82, 7.32], [5.33, 7.71, 0.5], [8.59, 7.34, 11.16], [7.58, 0.47, 0.84], [6.43, 5.35, 4.31], [8.76, 7.42, 4.89], [9.58, 0.99, 6.21], [0.73, 0.99, 0.58], [4.36, 0.37, 4.53], [9.52, 6.02, 8.27], [0.26, 6.98, 5.92], [0.37, 1.13, 4.3], [4.4, 4.91, 8.05], [10.28, 5.42, 0.92], [9.9, 2.73, 0.71], [1.42, 3.55, 0.56], [3.91, 2.91, 11.33], [6.57, 7.03, 9.17], [6.07, 7.07, 6.58], [7.55, 10.05, 5.97], [7.12, 2.51, 6.25], [7.26, 11.01, 3.34], [10.4, 10.56, 10.85], [0.09, 4.37, 5.1], [8.6, 8.35, 2.3], [11.12, 4.41, 10.0], [1.71, 10.5, 5.29], [7.12, 5.73, 1.56], [1.74, 2.81, 9.17], [1.12, 10.17, 9.55], [2.29, 5.72, 9.96], [4.8, 1.02, 1.6], [10.86, 6.77, 3.09], [11.27, 7.13, 10.78], [3.87, 8.4, 4.03], [0.06, 9.11, 1.48], [5.78, 0.51, 6.94], [5.44, 10.45, 10.23], [8.42, 2.45, 3.07], [8.86, 4.63, 5.87], [3.05, 2.1, 6.1], [8.0, 4.71, 10.62], [3.67, 5.46, 4.29], [10.05, 10.13, 4.33], [2.88, 0.18, 10.95], [2.72, 9.0, 0.11], [3.32, 10.95, 8.07], [2.6, 2.34, 2.91]]}}, "density": {"method": "The volume that VASP's r²SCAN+rVV10 gave after the learned potential's quench.", "known_error": "It was 4% from the measured density (root mean square) in 45 oxide glasses and dense films.", "g_per_cm3": 7.89}, "thermal_conductivity": {"method": "Calculated by the harmonic theory of Allen and Feldman, in r²SCAN+rVV10 without spin, by our plane-wave PAW DFT code. That relaxed the cell's atoms again at its volume, to 0.003 eV/Å, and found its force constants by perturbation theory, at 500 eV and Γ. They were interpolated to 4×4×4 wavevectors, with the long-ranged forces of the Born charges. A mode's diffusivity sums its couplings to the others by the heat flux, and we gave that sum's delta function a Gaussian's standard deviation of 0.95 meV, which is four spacings of the lower half of the modes. The modes have Bose–Einstein statistics, and the structure is frozen at every temperature. Anharmonicity, the long free paths of sound waves, any electrons' heat and a film's interfaces are left out.", "known_error": "It usually reads low, and it failed its check on films. For about 55 bulk oxide glasses at room temperature, it gave a median 0.8 of the measured value, and 0.65 to 1.1 for eight in ten. About a quarter of those were measured as diffusivities, which we multiplied by our own heat capacities. For 19 oxide and nitride films the median was 0.8 too, but that range was 0.5 to 1.6, and it predicted the changes between one laboratory's films no better than assuming none. In–Zn and In–Ga–Zn oxides read 0.45 to 0.75, and no oxide of Hf or Zr could be checked. Other temperatures are nearly unchecked, and the cold values can be much lower still, as Si₃N₄'s was at 100 K.", "at_300_k_w_per_m_k": 0.644, "along_x_y_and_z_at_300_k_w_per_m_k": [0.654, 0.639, 0.639], "by_temperature_w_per_m_k": {"100 K": 0.356, "150 K": 0.467, "200 K": 0.547, "250 K": 0.604, "300 K": 0.644, "400 K": 0.692, "500 K": 0.718, "600 K": 0.734}}, "dielectric_response": {"method": "Perturbation theory in r²SCAN+rVV10 by our DFT code, on a shifted 2×2×2 mesh, with the ions' part from the harmonic modes at Γ. One soft mode can dominate that part in a cell.", "known_error": "These weren't themselves checked against measurements. In 356 oxide cells both constants were a median 2% above those of a method in VASP, whose static constant erred by about 25% against measured oxides. That one was 1.6 to 1.8 times too high for five of nine films with much La or Zr, and only 0.4 to 0.6 of the four highest measured constants, those of Nb₂O₅, SrTa₂O₆, LaLuO₃ and a bismuth borate.", "electronic_dielectric_constant": 3.95, "static_dielectric_constant": 17.3, "mean_born_charges_e": {"Ba": 2.8, "Hf": 4.68, "O": -2.44}}, "run_times": ["r²SCAN+rVV10 relaxation, perturbation theory with a field and Allen–Feldman sums in our DFT code (98 atoms): 937 s on 16 vCPUs (AMD EPYC)."]}